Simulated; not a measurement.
{"formula": "Sc2AlF9", "space_group": "P-3m1", "property": "band gap under pressure", "method": {"name": "r²SCAN, from cells of slightly less and more volume with the shape and atoms relaxed, at 0 K", "program": "dft", "known_error": "In our tests of r²SCAN on nine mostly stiff crystals without moments, the gap's dE/d ln V was on average 1.0 eV from the measured one and its dE/dP 7 meV per GPa, though a soft crystal's error per GPa can be many times that."}, "notes": ["The remaining notes are on the crystal's structure and ground state.", "The gap of a halide in r²SCAN is typically 25 to 35% too narrow, by our tests."], "structure": {"cell": {"a": 5.486, "c": 6.748}, "sites": [["Sc", "2d", "1/3", "2/3", 0.3188], ["Al", "1a", 0, 0, 0], ["F", "3f", 0.5, 0, 0.5], ["F", "6i", 0.1561, 0.8439, 0.1531]], "relaxed_in": "r²SCAN", "starting_structure": "a calculated one, made by putting other elements into a structure from the Materials Project or the Crystallography Open Database and relaxing it with the learned potential PET-OMat"}, "values": {"gap_slope_with_pressure_meV_per_GPa": 58.2, "gap_slope_with_log_volume_eV": -6.32, "least_direct_gap_slope_with_log_volume_eV": -6.48, "hydrostatic_bulk_modulus_GPa": 109}, "ground_state": {"method": "r²SCAN", "program": "dft", "energy_above_hull_meV_per_atom": 6, "band_gap_eV": 7.14, "magnetic_order": "none"}, "notes_on_the_results": {"notes": ["With 2% less and more volume (steps of 0.02 in ln V), and the shape and atoms relaxed, the pressure changes by +2.27 and −2.08 GPa, which is a bulk modulus of 109 GPa. Each 1% of volume changes a by 0.34% and c by 0.33%.", "The r²SCAN gap changes by +126 meV when squeezed and by −127 meV when stretched, so dE/d ln V is −6.32 eV and dE/dP is 58.2 meV per GPa.", "The least direct gap changes by +129 meV when squeezed and by −130 meV when stretched, so its dE/d ln V is −6.48 eV and its dE/dP is 59.7 meV per GPa."]}, "run_times": {"this_property": ["r²SCAN relaxation in a fixed cell, 5 runs (12 atoms, 288 k-points): from 7 s (1 step) to 14 s (4 steps) on 16 vCPUs (AMD EPYC), summing to 46 s.", "r²SCAN single point with band energies, 3 runs (12 atoms, bands at 44 k-points): from 9 s to 14 s (both of those: 72 k-points) on 4 vCPUs (AMD EPYC), summing to 34 s.", "Together these used 15 vCPU-minutes."]}}